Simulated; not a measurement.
{"formula": "K3NaTh2O6", "space_group": "C2/c", "property": "point defect", "of": {"defect": "Na on K's site", "site": ["K", "4c", 0.25, 0.25, 0]}, "method": {"name": "HSE06 supercell at one k-point, with the atoms held where r²SCAN left them after a search in PBEsol, and corrected for its size", "program": "VASP 6.6.1, with our DFT code for the band gap and the permittivities, and pydefect 0.10.1 for the correction"}, "notes": ["An electron that might trap itself beside it wasn't sought.", "The remaining notes are on the crystal's structure and ground state.", "The gap in r²SCAN is typically 20 to 30% too narrow, by our tests.", "With spin–orbit coupling a gap in r²SCAN is usually too narrow, so it needn't be nearer the real one than the gap without."], "caution": "Some of these results are doubtful; see the notes after them.", "values": {"stable_charges": null, "transition_levels": null}, "structure": {"cell": {"a": 6.292, "b": 10.904, "c": 12.613, "beta": 99.54}, "sites": [["K", "4c", 0.25, 0.25, 0], ["K", "8f", 0.2326, 0.0776, 0.4998], ["Na", "4e", 0, 0.9164, 0.25], ["Th", "4e", 0, 0.2506, 0.25], ["Th", "4e", 0, 0.5833, 0.25], ["O", "8f", 0.0991, 0.4166, 0.1517], ["O", "8f", 0.151, 0.2671, 0.6521], ["O", "8f", 0.1503, 0.0995, 0.1527]], "relaxed_in": "r²SCAN", "starting_structure": "a measured one from the Crystallography Open Database"}, "ground_state": {"method": "r²SCAN", "program": "our DFT code", "energy_above_hull_meV_per_atom": 3, "magnetic_order": "none"}, "notes_on_the_results": {"notes": ["Charges from +2 to −2 were calculated, in a supercell of 72 atoms whose images lie 10.9 Å apart. There, at one mean-value k-point, away from Γ, VASP relaxed 18 defect structures with PBEsol, and then, with r²SCAN, the best at each charge that the defect held. A relaxation stops, often at its first step in the second functional, once it is predicted to gain under 4 meV more in the first or 8 meV in the second, and that gain is counted. One that runs out of steps may have up to 50 meV left. The size correction (after Kumagai and Oba) uses a static permittivity of 8.9 to 14.8 by axis. Of two sites it is on the one that is lowest at a charge of 0, by 0.05 eV in PBEsol. Its other charges were started only there, and on another site its levels may differ.", "VASP then ran HSE06 on two of the defect's structures and on the perfect cell, with the atoms held. Those are the states that were stable in r²SCAN or might become so, and the hybrid hasn't tested any other charge. The valence-band top is the perfect cell's highest level, moved by r²SCAN's step from its k-point to the true top, and the gap of 5.3 eV is HSE06's by our DFT code. These values leave out spin–orbit coupling, which narrows the ground state's gap by 0.22 eV.", "Its levels in HSE06 aren't settled, since the study in r²SCAN, with self-interaction taken out, traps a hole on it, and the hybrid binds it less than that study does, and by under 0.6 eV if at all, on a structure from that study.", "Counting from the valence-band top, the study from r²SCAN's energies, in the same gap, has (+1/0) at 0.66 eV. That study's energy at a charge of +1 isn't plain r²SCAN's, whose self-interaction tends to spread a carrier. The trapped hole's energy is taken from its orbital, as calculated in the same structure without that carrier. Not all of that study's levels are settled.", "These further numbers aren't settled. By HSE06's own states, at +1 and 0, (+1/0) lies 0.26 eV above the valence-band top. The energy of so spread a hole depends on the cell. At its one k-point, the perfect crystal's highest filled level lies 0.05 eV below the valence-band top, and the hole gains up to 0.10 eV by exchange with itself."], "on_the_method": {"known_error": "This sort of defect wasn't checked systematically, but donors' levels deeper than 0.1 eV were 0.3 eV from measured ones on average, and anion vacancies' 0.5 eV."}}, "run_times": {"this_property": ["Our DFT code, r²SCAN single point (24 atoms, 30 k-points): 11 s on 4 vCPUs (AMD EPYC).", "Our DFT code, HSE06 single point with band energies (24 atoms, 12 k-points, bands at 1 k-point): 1.8 min on 16 vCPUs (Intel Xeon).", "Our DFT code, r²SCAN single point with band energies (24 atoms, 50 k-points, bands at 4 k-points): 15 s on 16 vCPUs (Intel Xeon).", "Our DFT code, r²SCAN DFPT Γ-point phonons, permittivity and Born charges with their ground state (24 atoms, 30 k-points, further k-points of its own for the field's response): 64 s on 16 vCPUs (AMD EPYC).", "pydefect, finite-size charge corrections, 22 runs: 2 to 7 s each on 4 vCPUs, summing to 56 s.", "Its runs, timed or not, include those on the perfect crystal, and the semilocal search for the defect's structures."]}}